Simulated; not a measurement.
{"formula": "KNaAgP", "space_group": "P2_1/m", "property": "spin–orbit splittings at the band edges", "method": {"name": "r²SCAN with spin–orbit coupling", "program": "dft", "known_error": "In our tests on 11 semiconductors with no atom heavier than tellurium, r²SCAN's split-off energies were typically 5% under the measured ones (in Carrier and Wei, arXiv:cond-mat/0403409), while its gaps are usually too narrow, and its spin splittings have had only one test against measurement (Sakano et al., arXiv:1205.3005)."}, "notes": ["The bands, and so the gap, were made self-consistent with spin–orbit coupling, with no atom moved.", "The crystal has an inversion, which with time reversal keeps every level twofold, so no band's spins are split.", "Coordinates of k are in the reciprocal axes of the conventional cell.", "The remaining notes are on the crystal's structure and ground state.", "The gap in r²SCAN+rVV10 is typically 20 to 30% too narrow, by our tests."], "structure": {"cell": {"a": 5.727, "b": 5.63, "c": 6.209, "beta": 102.64}, "sites": [["K", "2e", 0.4521, 0.25, 0.811], ["Na", "2e", 0.8189, 0.25, 0.4879], ["Ag", "2a", 0, 0, 0], ["P", "2e", 0.2415, 0.25, 0.2858]], "relaxed_in": "r²SCAN+rVV10", "starting_structure": "a calculated one from the Open Quantum Materials Database"}, "values": {"r²SCAN_gap_without_the_coupling_eV": 1.18, "r²SCAN_gap_with_the_coupling_eV": 1.17, "valence_top_at": "zone-boundary point k = (0, 0, 0.5)", "conduction_bottom_at": "Γ", "valence_spin_splitting_meV": 0, "valence_spin_splitting_coefficient_α_eV_Å": 0, "conduction_spin_splitting_meV": 0, "conduction_spin_splitting_coefficient_α_eV_Å": 0}, "ground_state": {"method": "r²SCAN+rVV10", "program": "dft", "energy_above_hull_meV_per_atom": 18, "magnetic_order": "none"}, "notes_on_the_results": {"notes": ["Without the coupling, neither edge is a threefold level that lies clear of the other bands, so no split-off energy is given."]}, "run_times": {"this_property": ["r²SCAN single point, 2 runs (8 atoms): 6 s (48 k-points) and 17 s (200 k-points) on 4 vCPUs (Intel Xeon).", "r²SCAN single point with band energies, 3 runs (8 atoms, 48 k-points): from 9 s (bands at 10 k-points) to 14 s (bands at 124 k-points) on 4 vCPUs (Intel Xeon), summing to 33 s.", "r²SCAN+SOC single point with band energies (8 atoms, 48 k-points, with a search for the band edges over many further k-points): 7 s on 16 vCPUs (Intel Xeon).", "Together these used 5.6 vCPU-minutes."]}}